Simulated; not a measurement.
{"material": "amorphous Sb₁₆Te₇₆Se₈", "nominal_atomic_percent": {"Sb": 16.0, "Se": 8.0, "Te": 76.0}, "how_its_cells_were_made": "A learned potential (a NEP) cooled 6 melts of about 100 atoms (starting temperature 1200 K) at 0.7 to 2.1 K/ps, under 0.3 GPa, and another, PET-MAD, annealed them. VASP, in r²SCAN+rVV10 without spin, then relaxed each glass's atoms and volume at 0 K. The melts were cooled under a load, which was chosen to bring six trial glasses near their measured densities. So fast a quench leaves more disorder than a real glass has, and the composition may really crystallise or unmix.", "cell": "Number 4 of 6. One cell's values scatter about the glass's.", "atoms_in_the_cell": {"Sb": 16, "Se": 8, "Te": 76}, "structure": {"method": "A learned potential's quench, last relaxed in r²SCAN+rVV10 by our DFT code.", "cubic_cell_side_angstrom": 15.285, "positions_angstrom": {"Sb": [[6.25, 13.99, 10.16], [12.12, 2.67, 10.75], [4.48, 0.87, 14.18], [11.17, 5.9, 2.63], [4.28, 11.39, 1.48], [6.93, 10.22, 13.96], [8.03, 13.27, 1.04], [4.0, 3.21, 6.05], [0.47, 1.92, 8.53], [11.92, 1.17, 6.99], [2.64, 2.58, 2.07], [10.42, 9.98, 10.73], [14.89, 4.45, 0.7], [2.35, 13.52, 9.87], [13.08, 4.97, 7.55], [10.55, 14.17, 10.57]], "Se": [[11.71, 11.76, 9.18], [0.0, 2.49, 2.31], [11.04, 3.46, 8.45], [5.74, 12.89, 15.11], [12.35, 4.02, 0.25], [4.16, 14.2, 8.16], [2.27, 1.38, 5.31], [2.72, 2.74, 14.73]], "Te": [[10.66, 5.31, 11.7], [14.36, 6.04, 3.17], [9.79, 2.92, 5.22], [13.21, 14.04, 5.54], [5.73, 8.93, 0.91], [6.12, 1.5, 6.93], [7.01, 4.38, 13.12], [1.72, 10.51, 9.27], [11.29, 3.08, 2.57], [0.01, 11.35, 7.24], [11.66, 8.08, 14.48], [8.46, 10.26, 8.01], [0.25, 11.4, 0.59], [4.31, 12.75, 11.8], [11.84, 8.5, 5.72], [1.4, 5.49, 4.6], [10.41, 5.96, 5.4], [4.02, 14.91, 4.36], [1.79, 5.43, 12.49], [2.69, 5.67, 1.83], [10.97, 14.42, 3.63], [8.2, 8.03, 12.65], [8.77, 6.63, 1.29], [0.84, 8.19, 12.65], [14.54, 2.01, 13.5], [8.45, 1.62, 0.96], [12.94, 12.43, 1.05], [6.83, 4.99, 6.92], [0.1, 7.32, 6.93], [2.68, 14.71, 1.93], [8.56, 14.95, 14.12], [11.77, 9.41, 3.08], [13.78, 12.13, 10.66], [3.13, 8.8, 14.22], [0.79, 15.07, 12.95], [7.32, 4.89, 9.62], [5.77, 2.41, 0.81], [6.27, 12.13, 8.0], [2.52, 6.65, 8.15], [3.08, 3.43, 8.69], [5.91, 12.38, 3.52], [8.43, 12.64, 11.82], [0.17, 14.34, 3.6], [8.85, 13.89, 5.38], [1.0, 11.28, 13.21], [14.95, 8.54, 1.69], [13.28, 0.31, 9.44], [14.12, 2.86, 5.95], [9.27, 1.5, 10.93], [2.95, 9.16, 3.82], [5.17, 6.67, 4.04], [3.76, 6.0, 14.37], [0.23, 9.96, 3.98], [9.19, 10.51, 3.37], [9.15, 0.11, 8.39], [2.19, 1.1, 10.89], [6.29, 8.72, 10.69], [12.96, 6.24, 12.87], [9.28, 10.83, 0.18], [0.77, 14.0, 6.94], [12.69, 10.02, 12.57], [10.1, 11.33, 5.96], [14.19, 8.1, 9.5], [5.08, 6.23, 10.51], [6.52, 7.72, 6.26], [11.49, 7.75, 9.04], [12.61, 13.18, 13.19], [7.49, 1.53, 4.51], [7.11, 5.1, 2.85], [13.85, 15.07, 1.46], [3.87, 9.15, 8.04], [9.57, 3.55, 13.78], [12.07, 0.63, 13.8], [4.45, 10.77, 5.46], [14.68, 4.27, 9.89], [5.58, 2.33, 11.95]]}}, "density": {"method": "The volume that VASP's r²SCAN+rVV10 gave after the learned potential's quench.", "known_error": "It was about 4% under the measured density in 32 chalcogenide glasses and films.", "g_per_cm3": 5.71}, "thermal_conductivity": {"method": "Calculated by the harmonic theory of Allen and Feldman, in r²SCAN+rVV10 without spin, by our plane-wave PAW DFT code. That relaxed the cell's atoms again at its volume, to 0.003 eV/Å, and found its force constants by perturbation theory, at 300 eV and Γ. They were interpolated to 4×4×4 wavevectors, with the long-ranged forces of the Born charges. A mode's diffusivity sums its couplings to the others by the heat flux, and we gave that sum's delta function a Gaussian's standard deviation of 0.26 meV, which is four spacings of the lower half of the modes. The modes have Bose–Einstein statistics, and the structure is frozen at every temperature. Anharmonicity, the long free paths of sound waves, any electrons' heat and a film's interfaces are left out.", "known_error": "It usually reads low, and it failed its check on changes. For about 35 chalcogenide glasses and films at room temperature, it gave a median of about 0.75 of the measured value, and 0.6 to 1.15 for eight in ten. Most bulk selenides read about 0.7, as did Ge₂Sb₂Te₅, the best-measured film, while one laboratory's films and two Te-rich glasses mostly read high. It followed the changes among bulk Ge–Ga–Se glasses, but among like tellurides it did worse than assuming none. Other temperatures are unchecked, and many such glasses soften or crystallise below 600 K.", "at_300_k_w_per_m_k": 0.137, "along_x_y_and_z_at_300_k_w_per_m_k": [0.13, 0.143, 0.138], "by_temperature_w_per_m_k": {"100 K": 0.129, "150 K": 0.134, "200 K": 0.136, "250 K": 0.137, "300 K": 0.137, "400 K": 0.137, "500 K": 0.138, "600 K": 0.138}}, "dielectric_response": {"method": "Perturbation theory in r²SCAN+rVV10 by our DFT code, on one shifted k-point, with the ions' part from the harmonic modes at Γ. One soft mode can dominate that part in a cell.", "known_error": "These weren't checked against measurements, and defect levels in a quenched cell's gap can inflate them. In 99 chalcogenide cells the electronic constant was a median 6% above that of a method in VASP, and the static one 9%. In this cell, the program warned that the k-points may be too few for this response.", "electronic_dielectric_constant": 19.7, "static_dielectric_constant": 44.8, "mean_born_charges_e": {"Sb": 3.72, "Se": -2.42, "Te": -0.53}}, "notes_on_the_results": {"remarks": ["3 of the 6 melts showed Bragg peaks at first, and ended amorphous only when cooled again, faster."]}, "run_times": ["r²SCAN+rVV10 relaxation, perturbation theory with a field and Allen–Feldman sums in our DFT code (100 atoms): 4,824 s on 16 vCPUs (Intel Xeon)."]}